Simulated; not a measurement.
{"formula": "MgMnRh2", "space_group": "Fm-3m", "property": "magnetic moments under pressure", "method": {"name": "r²SCAN, from cells of slightly less and more volume with the shape and atoms relaxed, at 0 K", "program": "dft", "known_error": "In our tests of r²SCAN on three strongly magnetic metals, the net moment's fall with pressure was within 12% of the measured one in two of them, but three times too small in YFe₂, and in 29 crystals whose d ln m/d ln V was 1 or more, another meta-GGA found no magnetic order in half, and typically differed by a factor of two in the rest."}, "notes": ["The remaining notes are on the crystal's structure and ground state.", "r²SCAN can give a metal moments that are too large, or that the real one lacks, and can choose the wrong order."], "values": {"log_moment_slope_with_log_volume": 0.56, "hydrostatic_bulk_modulus_GPa": 152}, "structure": {"cell": {"a": 6.103}, "sites": [["Mg", "4a", 0, 0, 0], ["Mn", "4b", 0.5, 0.5, 0.5], ["Rh", "8c", 0.25, 0.25, 0.25]], "relaxed_in": "r²SCAN", "starting_structure": "a calculated one from the Open Quantum Materials Database"}, "ground_state": {"method": "r²SCAN", "program": "dft", "energy_above_hull_meV_per_atom": 0, "magnetic_order": "antiferromagnetic"}, "notes_on_the_results": {"notes": ["With 2% less and more volume (steps of 0.02 in ln V), and the shape and atoms relaxed, in the same magnetic order, the pressure changes by +3.18 and −2.89 GPa, which is a bulk modulus of 152 GPa.", "The integral of the spin density's size, which is 1.16 μB per atom, changes by −1.13% when squeezed and by +1.12% when stretched, so d ln m/d ln V is 0.56."]}, "run_times": {"this_property": ["r²SCAN relaxation in a fixed cell, 5 runs (8 atoms, 864 k-points, spin-polarised): from 9 s (1 step) to 16 s (2 steps) on 16 vCPUs (Intel Xeon), summing to 58 s."]}}